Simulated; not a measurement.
{"title": "A matched pair for the selective deposition of Ir: Ir(MeCp)(chd), with no inhibitor, on Ru(0001) and on SiO₂", "precursor": "Ir(MeCp)(chd) [(1,3-cyclohexadiene)(methylcyclopentadienyl)iridium]", "co-reactant": "H₂ [hydrogen]", "series": ["Selective deposition: each precursor, with no inhibitor, on two surfaces. The first is bare Ru(0001), and the second is amorphous SiO₂ with 4.1 OH per nm²"], "method": "Plane-wave PAW DFT, on periodic slabs. Learned potentials quenched any glass and proposed the poses and paths, and r²SCAN+rVV10 refined the lowest, so it gives the structures, bond lengths and charges. The other functionals' energies are single points on those structures, with hybrids only where the slab has a gap. A lower pose or path may exist, and only a few sorts of first reaction were searched.", "known_errors": "Such calculations failed our test of whether they predict a measured selectivity. A kinetic rule, which we fixed beforehand, turned their energies into a call of growth on one surface, on the other, or with no selectivity. It was right for 22 of 50 published cases (44%), where always saying “no selectivity” is right for 25. Of the 25 selective cases it got 6 and had 3 backwards, and it called 9 of the other 25 selective. Where all the functionals agreed it was right for 19 of 38. On 24 further cases it got 11, as does that same guess. This tests the slabs, the energies and that rule together, and says nothing of any one energy's accuracy. The simpler comparisons of rates that are given here weren't tested themselves, and neither they nor the methods' agreement should be read as a forecast of whether or where a film grows. Each surface is one small, ideal patch, which is taken to stay as it is. A rate is that of the most reactive site that was found, however scarce, so a face with few such sites can seem as reactive as one with many. Steps, grain boundaries, dirt, later reactions, the precursor's decomposition in the gas and the growth of nuclei are left out, so a ratio of first steps' rates isn't a film's selectivity. This method's transition states missed our check against measurements: r²SCAN+rVV10 put 18 of 19, mostly of small molecules on silicon and metals, lower against the gas than experiments do, and was off by 0.38 eV on average (76% of their mean size, or 3.7 decades in a rate at 250 °C), and rev-vdW-DF2 by 0.30 eV (59%). A second check judged r²SCAN+rVV10's mean errors by pass marks that we fixed beforehand. Its measurements are mostly of small molecules, and its desorptions mostly of weakly bound ones, near 200 K. The 55 free-energy barriers to desorption from metals were 22% off, mostly too high, which passes, but is no better than guessing one value for all (rev-vdW-DF2 was 30% off, mostly too low, and misses). Without Au and Ag r²SCAN+rVV10's error is 32%, which would miss. The 31 on bare oxides and graphite were 18% off, which passes (rev-vdW-DF2 was 29% off, and misses). The 20 prefactors of desorption were 1.5 decades off, mostly too high, which only just passes, but is no better than guessing one value for all. The 16 free-energy barriers to a first reaction on metals were 26% off, mostly too low, which misses (rev-vdW-DF2 was 26% off, mostly too low, and misses). The 14 free-energy barriers to a layer's decomposition on metals were 51% off, mostly too high, which misses, and is no better than guessing one value for all (rev-vdW-DF2 was 50% off, and misses). The worst was four times too high, in a perfect layer that left its fragments no free site, and 3 more layers gave no value. The 10 chances that a precursor reacts at a collision were 4.2 decades off, too high in 8, which misses, and is no better than guessing one value for all (rev-vdW-DF2 was 4.0 decades off, too high in 8, and misses). About half of those references are our estimates from the dose that saturates a face, whereas the calculation is for its best site. The 12 chances that H₂ or CH₄ reacts at a collision with a metal were 1.6 decades off, too high in 12, which passes (rev-vdW-DF2 was 1.0 decades off, too high in 10, and passes). The 43 full layers' densities were 27% off, which misses. On metals the outcome was right for 42 of 43 molecules that react on heating, and 18 of 27 that leave whole, which misses. Another 5 of its slowest cases hadn't ended. No rate was checked for a precursor of Mo, Ru or Hf, on a native oxide, or for any precursor on a layer. The SiO₂ slab isn't in its lowest form. The values here count from the slab as it was prepared, unless they say otherwise.", "definitions": "Energies are electronic ones, in eV, with no zero-point term. A binding energy, a top and a reaction energy count from the surface and the molecule apart, and are negative where they lie lower. A reaction's top is its highest saddle, or what stands in for one, and its products may lie higher still. Its barrier is that top above the whole molecule's bound state, as it's given. No barrier was searched between that state and the gas or a path's start, so the desorption barrier is taken as the binding's size. A reaction's values are those of the site where its path was followed, and its product may lie lower at another. A table of the fastest reaction's rates takes each method's own fastest at each temperature. A star marks what is bound to the surface, and ·H a molecule or ligand that has taken up a hydrogen.", "rates": {"about": "Rates are by transition-state theory, from each named method's energies on r²SCAN+rVV10's structures, with a value for each temperature. The spread is the range of the methods' logarithms. rev-vdW-DF2 and optB88-vdW are close kin, so their agreement shows little. Gases are ideal, with their translation, rigid rotation, symmetry number and spin. Calculated vibrations are r²SCAN+rVV10's harmonic ones, of the whole molecule and of the surface's light atoms that it engages. A small imaginary one counts as real, and any under 50 cm⁻¹ is raised to that. Estimated vibrations come from a rule of ours, which turns a gas's rigid motions into soft vibrations and is fitted to calculated ones, so their prefactors are only typical ones. On 919 calculated states, most of them outside that fit, it misses the free energy's thermal part by 12% on average (about 13-fold in a rate at 280 °C), and by far more with bulky ligands, so it's shifted to match a like calculated state where there is one. Every site is taken to cover 0.2 nm², to match the calculated one, to ignore its neighbours and to trap each molecule that strikes it while it's empty. Desorption follows from that by detailed balance. “At once” marks a constant over kT/h, about 10¹³ s⁻¹, where this theory fails and no spread is given. A reaction's rate is how fast an unreacted site is converted for good, if that were its only reaction. A product can fall back until its by-product leaves, or until a further step uses it up, which is assumed to take a second. Only the time that a site spends unreacted is counted, so a rate can exceed that step's. An H atom that splits off an arriving molecule on a metal is assumed not to return. The rate includes the wait for a molecule, so it can't exceed the collisions, and methods that all reach that limit may still differ on the barrier. Tunnelling, other conformers and a weakly bound molecule's free gliding are left out, so the spread isn't the whole error. These are single steps on an ideal face, and not rates of growth.", "celsius": [150, 250, 350], "pressures_Pa": {"precursor": 10, "co-reactant": 100}}, "surfaces": {"Ru(0001)": {"is": "bare Ru(0001)", "work_function_eV": {"r²SCAN+rVV10": 5.15}}, "SiO₂": {"is": "amorphous SiO₂ with 4.1 OH per nm²", "note": "This is one patch of 1.5 nm² of one glass, whose sites differ from each other and from other patches'. It has strained small rings, and hollows about 5 Å deep.", "slab's_band_edges_from_the_vacuum_eV": {"r²SCAN+rVV10": {"highest_filled": -8.15, "lowest_empty": -1.93}, "HSE06-D3(BJ)": {"highest_filled": -9.09, "lowest_empty": -1.75}}}}, "precursor_on_the_clean_surfaces": {"Ru(0001)": {"doubts": ["Some of these results are doubtful; see the notes after them."], "whole_molecule": {"shortest_distances_Å": {"its Ir to the face's Ru": 2.46, "its C to the face's Ru": 2.14}, "its_most_stretched_bond": "Ir–C, by 65%", "bader_charge_of_the_bound_molecule_e": -0.85, "binding_energy_eV": {"r²SCAN+rVV10": -3.72, "rev-vdW-DF2": -3.16, "optB88-vdW": -2.99, "spread": "0.73 eV (20%)"}, "vibrations": "calculated"}, "fastest_reaction_by_r²SCAN+rVV10_at_250_C": {"equation": "Ir(MeCp)(chd) → Ir(chd)* + MeCp*", "doubts": ["Some of these results are doubtful; see the notes after them."], "sort": "scission of its Ir–MeCp bond", "lengths_at_its_top_Å": {"Ir–C, parting": 4.82}, "bader_charge_of_the_gas's_atoms_at_its_end_e": -0.56, "reaction_energy_eV": {"r²SCAN+rVV10": -4.25, "rev-vdW-DF2": -3.73, "optB88-vdW": -3.69, "spread": "0.56 eV (13%)"}, "vibrations": "calculated", "log10_prefactor_per_second_at_250_C": 14.2, "notes_on_the_results": {"doubts": ["One of its bonds parts where no saddle was located, so its saddle is that of another stage.", "On its path the molecule comes near its periodic image, so the values include that contact.", "Its reaction energy is that of a lower form of the product, to which no way was calculated."]}}, "other_reactions": [{"equation": "Ir(MeCp)(chd) → C₁₂H₁₄Ir* + H*, by C–H scission", "doubts": ["Some of these results are doubtful; see the notes after them."], "r²SCAN+rVV10": {"reaction_energy_eV": -3.92}, "notes_on_the_results": {"doubts": ["On its path the molecule comes near its periodic image, so the values include that contact.", "Its reaction energy is that of a lower form of the product, to which no way was calculated."]}}, {"equation": "Ir(MeCp)(chd) → Ir(MeCp)* + chd*", "doubts": ["Some of these results are doubtful; see the notes after them."], "r²SCAN+rVV10": {"reaction_energy_eV": -4.33}, "notes_on_the_results": {"doubts": ["One of its bonds parts where no saddle was located, so its saddle is that of another stage.", "On its path the molecule comes near its periodic image, so the values include that contact.", "Its reaction energy is that of a lower form of the product, to which no way was calculated."]}}], "notes_on_the_results": {"doubts": ["The bound molecule comes within 2.1 Å of its periodic image, so its energy includes that contact.", "The bound molecule has a bond far longer than in the gas (Ir–C, by 65%), so it's only loosely called whole. Its binding, and the barriers that count from it, are those of a molecule that has already opened or partly come apart."]}}}, "co_reactant_on_the_clean_surface": {"Ru(0001)": {"doubts": ["Some of these results are doubtful; see the notes after them."], "whole_molecule": {"shortest_distances_Å": {"its H to the face's Ru": 1.7}, "its_most_stretched_bond": "H–H, by 28%", "bader_charge_of_the_bound_molecule_e": -0.07, "binding_energy_eV": {"r²SCAN+rVV10": -0.68, "rev-vdW-DF2": -0.51, "optB88-vdW": -0.43, "spread": "0.25 eV (37%)"}, "vibrations": "calculated", "desorption": {"log10_prefactor_per_second_at_250_C": 14.7, "log10_rate_constant_per_second": {"r²SCAN+rVV10": [7.1, 8.5, 9.5], "rev-vdW-DF2": [9.1, 10.2, 10.9], "optB88-vdW": [10.1, 11.0, 11.6], "spread": [3.0, 2.5, 2.1]}}}, "fastest_reaction_by_r²SCAN+rVV10_at_250_C": {"equation": "H₂ → H* + H*", "doubts": ["Some of these results are doubtful; see the notes after them."], "sort": "scission of its H–H bond", "lengths_at_its_top_Å": {"H–H, parting": 1.17}, "bader_charge_of_the_gas's_atoms_at_its_end_e": -0.56, "barrier_eV": {"r²SCAN+rVV10": 0.02, "rev-vdW-DF2": 0.03, "optB88-vdW": 0.04, "spread": "0.02 eV"}, "top_eV": {"r²SCAN+rVV10": -0.66, "rev-vdW-DF2": -0.48, "optB88-vdW": -0.38, "spread": "0.28 eV (42%)"}, "reaction_energy_eV": {"r²SCAN+rVV10": -1.38, "rev-vdW-DF2": -1.17, "optB88-vdW": -1.04, "spread": "0.34 eV (25%)"}, "vibrations": "calculated", "notes_on_the_results": {"doubts": ["By r²SCAN+rVV10 at 250 °C its H could return within a second, so its rate holds only if that H is carried off."]}}, "log10_rate_of_the_fastest_reaction_per_site_per_second": {"r²SCAN+rVV10": [6.2, 6.2], "rev-vdW-DF2": [6.2, 6.2], "optB88-vdW": [6.2, 6.2]}, "notes_on_the_results": {"doubts": ["The bound molecule has a bond far longer than in the gas (H–H, by 28%), so it's only loosely called whole."]}}}, "comparison": {"about": "These are calculated steps on ideal slabs, and no forecast of whether or where a film grows, even where the methods agree. A rule that we built on such steps called 22 of 50 published cases of selective deposition rightly (44%), where always saying “no selectivity” gets 25. What follows comes from the same states as the rates above. The precursor's uptake is how often an empty site gains it for at least a second. Where the bound molecule stays that long, every collision is assumed to count, less any that a calculated saddle before that state turns back. Otherwise it's the collisions times the chance of its likeliest reaction that leaves its central atom there. It has a range where a product can fall back or carry that atom off, or where the whole molecule, if it ignored its neighbours, would fill most sites but leaves within a second, as the further step that uses that state up takes a second or no time. Where r²SCAN+rVV10 has a by-product leave within that second, its calculated exit is the further step, and gives no range.", "log10_of_the_precursor's_uptake_on_Ru(0001)_over_that_on_SiO₂": {"r²SCAN+rVV10": ["4.3 to 6.3", "4.7 to 8.7", "4.9 to 8.1"], "rev-vdW-DF2": ["4.9 to 7.7", "5.1 to 9.1", "5.3 to 7.6"], "optB88-vdW": ["0.0 to 2.9", "1.8 to 5.3", "2.5 to 4.5"], "spread": [3.8, 3.6]}, "at_250_C": "By r²SCAN+rVV10, on Ru(0001) the precursor binds by 3.7 eV and stays, and is assumed to be taken up at every collision, which is an upper limit, as any barrier on its way in is left out. On Ru(0001) its bound state already has a bond far longer than in the gas, and so is partly reacted. On SiO₂ the precursor is taken up by reacting (O–H* + Ir(MeCp)(chd) → O–Ir(MeCp)(chd·H)* (one of its paths)), at about 10^-5 s⁻¹, or at about 10^-1 s⁻¹ if the product of another path (O–H* + Ir(MeCp)(chd) → O–Ir(MeCp)(chd·H)* (one of its paths)), which can fall back, is used up at once. Its calculated uptake is at least tenfold faster on Ru(0001) by all 3 methods."}}